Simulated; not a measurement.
{"formula": "Ta2AlC", "space_group": "P6_3/mmc", "property": "plasma frequency and Fermi velocity", "method": {"name": "r²SCAN", "program": "The DFT code and BoltzTraP2 26.3.1", "known_error": "In our tests on 28 metals, its plasma frequencies missed the measured ones by 13% in the median and were mostly too high, most of all in the magnets Fe and FeSn, at 1.7 and 2.6 times the measured."}, "notes": ["BoltzTraP2 interpolated the bands from 364 irreducible k-points. The sums over the Fermi surface are at 300 K, without spin–orbit coupling. The plasma frequency is Drude's, unscreened. All electrons are taken to have one mean free path λ, which isn't calculated. Correlations that make electrons heavier are left out."], "structure": {"cell": {"a": 3.075, "c": 13.931}, "sites": [["Ta", "4f", "1/3", "2/3", 0.5904], ["Al", "2c", "1/3", "2/3", 0.25], ["C", "2a", 0, 0, 0]], "relaxed_in": "r²SCAN", "starting_structure": "a calculated one from the Materials Project"}, "values": {"plasma_frequency_eV": 5.01, "rms_fermi_velocity_1e5_m_per_s": 6.67, "resistivity_times_mean_free_path_1e-16_ohm_m2": 13.9, "lowest_plasma_frequency_eV": 2.45, "highest_plasma_frequency_eV": 5.89, "resistivity_times_mean_free_path_along_best_axis_1e-16_ohm_m2": 10.3, "resistivity_times_mean_free_path_along_worst_axis_1e-16_ohm_m2": 49.3}, "ground_state": {"method": "r²SCAN", "program": "dft", "energy_above_hull_meV_per_atom": 5, "magnetic_order": "none"}, "notes_on_the_results": {"notes": ["The plasma frequency is 5.89 eV in the ab plane and 2.45 along c, with a root mean square of 5.01.", "The resistivity times λ is 10.3 × 10⁻¹⁶ Ω m² in the ab plane and 49.3 along c, with a harmonic mean of 13.9."]}, "run_times": {"this_property": ["r²SCAN single point with band energies, 2 runs (8 atoms, 507 k-points): 5 s (bands at 81 k-points) and 6 s (bands at 144 k-points) on 4 vCPUs (AMD EPYC).", "r²SCAN single point with band energies, 3 runs (8 atoms, 507 k-points): from 6 s to 9 s (both of those: bands at 320 k-points) on 16 vCPUs, summing to 21 s.", "BoltzTraP2, band interpolation and Boltzmann transport, 3 runs (8 atoms, 5 bands): from 7 s (144 irreducible k-points) to 9 s (364 irreducible k-points) on 4 vCPUs (AMD EPYC), summing to 24 s.", "Together these used 7.9 vCPU-minutes."]}}